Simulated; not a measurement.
{"formula": "Ba3MgGe2O8", "space_group": "P-3m1", "property": "spin–orbit splittings at the band edges", "method": {"name": "r²SCAN with spin–orbit coupling", "program": "dft", "known_error": "In our tests on 11 semiconductors with no atom heavier than tellurium, r²SCAN's split-off energies were typically 5% under the measured ones (in Carrier and Wei, arXiv:cond-mat/0403409), while its gaps are usually too narrow, and its spin splittings have had only one test against measurement (Sakano et al., arXiv:1205.3005)."}, "notes": ["The bands, and so the gap, were made self-consistent with spin–orbit coupling, with no atom moved.", "The crystal has an inversion, which with time reversal keeps every level twofold, so no band's spins are split.", "The remaining notes are on the crystal's structure and ground state.", "The gap in r²SCAN is typically 20 to 30% too narrow, by our tests."], "structure": {"cell": {"a": 5.728, "c": 7.385}, "sites": [["Ba", "1a", 0, 0, 0], ["Ba", "2d", "1/3", "2/3", 0.3395], ["Mg", "1b", 0, 0, 0.5], ["Ge", "2d", "1/3", "2/3", 0.7715], ["O", "2d", "1/3", "2/3", 0.0041], ["O", "6i", 0.1689, 0.8311, 0.6773]], "relaxed_in": "r²SCAN", "starting_structure": "a calculated one from the Alexandria database"}, "values": {"r²SCAN_gap_without_the_coupling_eV": 4.84, "r²SCAN_gap_with_the_coupling_eV": 4.84, "valence_top_at": "K", "conduction_bottom_at": "Γ", "valence_spin_splitting_meV": 0, "valence_spin_splitting_coefficient_α_eV_Å": 0, "conduction_spin_splitting_meV": 0, "conduction_spin_splitting_coefficient_α_eV_Å": 0}, "ground_state": {"method": "r²SCAN", "program": "dft", "energy_above_hull_meV_per_atom": 8, "magnetic_order": "none"}, "notes_on_the_results": {"notes": ["Without the coupling, neither edge is a threefold level that lies clear of the other bands, so no split-off energy is given."]}, "run_times": {"this_property": ["r²SCAN+SOC single point with band energies (14 atoms, 48 k-points, with a search for the band edges over many further k-points): 8 s on 16 vCPUs (AMD EPYC)."]}}